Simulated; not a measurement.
{"material": "amorphous Ga₇₂Zr₂₈ oxide", "family": "amorphous oxide semiconductors", "design": {"base": "Ga", "second": "Zr", "second_percent": 28, "third": null, "third_percent": 0, "fourth": null, "fourth_percent": 0}, "nominal_atomic_percent": {"Ga": 27.27, "O": 62.12, "Zr": 10.61}, "method": "The learned potential PET-MAD-S 1.6 cooled 6 melts of about 102 atoms (starting temperature 3100 to 3700 K) at 69 to 82 K/ps, with its pressure corrected to DFT's, to 45% of their starting temperature, and then to 300 K in a few ps. r²SCAN+rVV10 then relaxed each glass's atoms and volume at 0 K. Springs kept the hot anions from pairing. So fast a quench leaves more disorder than a real glass has, and the composition may really crystallise or unmix. VASP then calculated the cells in r²SCAN+rVV10 at one k-point, without spin. A cell counts as relaxed if no force is over 0.15 eV/Å. A learned potential proposes how the ions follow a strain or a field, and directions in which it slides are pinned. That can leave one cell's modulus a fifth too high. The moduli are Voigt's averages, an upper bound. Neighbours are counted within 1.32 times the cation's usual distance to its three nearest anions, and their means are over the cations. The mean bond length averages each kind of bond's median. The formation energy is from the elements' crystals and molecules, whose runs had their own cutoff and k-meshes, with no correction. The electrons' responses are plain r²SCAN's. The spectrum is of independent electrons on a finer mesh, with the empty bands raised by HSE06's shift. Tauc's line is fitted where α is 30,000 to 200,000 per cm, and no gap is given where it ends well below the cells' lowest transitions. The index is at 633 nm, from ε∞ in a finite field, with that spectrum's dispersion.", "check_against_measurements": {"summary": "Against measurements on dense films and bulk glasses of oxides and oxynitrides, this method's mean error, and its root-mean-square error in a change, were: density 1% low and 5% (45 cases); Young's modulus 18% low and 21% (29 cases); index 1% high and 3% (34 cases); dielectric constant κ 3% low and 37% (76 cases); Tauc gap 13% low and 23% (31 cases, and 1 with no value). Over amorphous materials of all sorts, they were 1% high and 2% for 50 bond lengths, and 1% high and 13% for 53 coordination numbers. No formation energy or thermal conductivity was compared.", "properties": {"density": {"bar": "met", "least_change_taken_as_resolved": "12%"}, "Young's modulus": {"bar": "missed, with an error in a change of 21% (23% among films), against a bar of 11% and 64% for predicting no change", "least_change_taken_as_resolved": "26%"}, "refractive index": {"bar": "missed, with an error in a change of 4.1% among films, against a bar of 3.5% and 19% for predicting no change", "least_change_taken_as_resolved": "7%"}, "dielectric constant κ": {"bar": "missed, with an error in a change of 37% (45% among films), against a bar of 15% and 90% for predicting no change", "least_change_taken_as_resolved": "57%"}, "mean bond length": {"bar": "missed, with an error in a change of 2.7% among films, against a bar of 2% and 22% for predicting no change", "least_change_taken_as_resolved": "4%"}, "mean coordination number": {"bar": "missed, with an error in a change of 13% (15% among films), against a bar of 10% and 69% for predicting no change", "least_change_taken_as_resolved": "17%"}}}, "density_g_per_cm3": {"mean": 5.322, "standard_error": 0.077, "cells": 6}, "youngs_modulus_gpa": {"mean": 123.606, "standard_error": 7.481, "cells": 6}, "refractive_index": {"mean": 1.972, "standard_error": 0.015, "cells": 4}, "static_dielectric_constant": {"mean": 14.157, "standard_error": 0.819, "cells": 4}, "tauc_gap_ev": {"mean": 4.438, "standard_error": 0.054, "cells": 4}, "mean_coordination": {"mean": 5.202, "standard_error": 0.06, "cells": 6}, "mean_bond_length_angstrom": {"mean": 1.986, "standard_error": 0.003, "cells": 6}, "formation_energy_ev_per_atom": {"mean": -2.517, "standard_error": 0.011, "cells": 6}, "reuss_lower_bound_on_youngs_modulus_gpa": 111.836, "neighbours": {"Ga": {"O": {"number": 4.631, "median_distance_angstrom": 1.894}}, "O": {"Ga": {"number": 2.037, "median_distance_angstrom": 1.894}, "Zr": {"number": 1.136, "median_distance_angstrom": 2.152}}, "Zr": {"O": {"number": 6.677, "median_distance_angstrom": 2.152}}}, "spectrum": {"note": "Near and below the gap it includes the defect states that so fast a quench leaves.", "photon_energy_ev": [3.4, 3.9, 4.4, 4.9, 5.4, 5.9, 6.4, 6.9, 7.4], "epsilon_2": [0.0, 0.0, 0.014, 0.152, 0.504, 0.936, 1.721, 2.68, 3.367]}, "notes_on_the_results": {"remarks": ["HSE06's highest filled and lowest empty levels at Γ, which may be a defect's, lie 4.50, 4.09, 4.25, 4.20 eV apart in the cells. It puts the six levels on each side of the gap 1.21 eV further apart, on average, than r²SCAN does.", "Tauc's line is fitted to the cells' mean r²SCAN spectrum of independent electrons, raised by that much, where α is 30,000 to 200,000 cm⁻¹. α first reaches 10,000 cm⁻¹ at 4.80 eV and 100,000 cm⁻¹ at 5.80 eV.", "The cells' own indices are 1.990, 1.974, 1.997, 1.929, and those cells' mean density is 5.251 g/cm³."]}, "run_times": ["melt and quench on the learned potential PET-MAD-S 1.6 (with VASP's single points, to correct its pressure), 6 runs (100 to 103 atoms): 1,911 to 4,071 s each on 16 vCPUs (AMD EPYC, Intel Xeon).", "r²SCAN+rVV10 relaxation in VASP, 6 runs (100 to 103 atoms): 550 to 1,011 s each on 16 vCPUs (AMD EPYC, Intel Xeon).", "r²SCAN response to a field in VASP, 4 runs (103 atoms): 1,505 to 1,764 s each on 16 vCPUs (AMD EPYC, Intel Xeon).", "r²SCAN+rVV10 force constants in VASP, 4 runs (103 atoms): 1,282 to 1,370 s each on 16 vCPUs (AMD EPYC, Intel Xeon).", "r²SCAN+rVV10 elastic constants in VASP, 6 runs (100 to 103 atoms): 1,629 to 2,778 s each on 16 vCPUs (AMD EPYC, Intel Xeon).", "HSE06 levels in VASP, 4 runs (103 atoms): 326 to 528 s each on 16 vCPUs (AMD EPYC, Intel Xeon).", "r²SCAN optical spectrum in VASP, 4 runs (103 atoms): 1,806 to 2,201 s each on 16 vCPUs (AMD EPYC, Intel Xeon)."]}